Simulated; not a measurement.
{"formula": "MoS2", "space_group": "P6_3/mmc", "property": "point defect", "of": {"defect": "interstitial Ar"}, "method": {"name": "r²SCAN+rVV10 supercell at one k-point, searched from several starting structures in PBEsol, corrected for its size, and set against HSE06's band edges, with the energies of the states that are stable or nearly so from a larger supercell of 114 atoms", "program": "VASP 6.6.1, with our DFT code for the band edges and the permittivity, and pydefect 0.10.1 for the correction", "known_error": "This sort of defect wasn't checked systematically, but donors' levels deeper than 0.1 eV were 0.4 eV from measured ones on average, and anion vacancies' 0.6 eV; formation energies were 0.5 eV off for Schottky and Frenkel pairs, nearly all in halides, and a like calculation of neutral oxygen vacancies was 0.8 eV off; those tests had no larger supercell."}, "notes": ["Charges from +2 to −2 were calculated, in a supercell of 54 atoms whose images lie 9.5 Å apart. There, at one mean-value k-point, away from Γ, VASP relaxed eleven defect structures with PBEsol, and then, with r²SCAN+rVV10, the best at each charge that the defect held. A relaxation stops, often at its first step in the second functional, once it is predicted to gain under 4 meV more in the first or 8 meV in the second, and that gain is counted. One that runs out of steps may have up to 50 meV left. The size correction (after Kumagai and Oba) uses a static permittivity of 5.8 to 14.8 by axis.", "Only its likeliest places were calculated, so a lower one may have been missed. Only the nearest neighbours are listed, so longer bonds may be left out."], "caution": "Some of these results are doubtful; see the notes after them.", "structure": {"cell": {"a": 3.173, "c": 12.435}, "sites": [["Mo", "2c", "1/3", "2/3", 0.25], ["S", "4f", "1/3", "2/3", 0.6249]], "relaxed_in": "r²SCAN+rVV10", "starting_structure": "a measured one from the Crystallography Open Database"}, "values": {"host_band_gap_eV": 1.47, "stable_charges": [0], "transition_levels": [], "formation_energy_with_fermi_level_at_valence_band_top_eV": {"0": 3.88}, "formation_energy_with_fermi_level_in_mid_gap_eV": 3.88, "growth_for_these_energies": {"favours_the_defect": "most", "chemical_potentials_from_elements_at_0_K_eV": {"Ar": 0.0}, "in_equilibrium_with": ["elemental Ar"]}}, "ground_state": {"method": "r²SCAN+rVV10", "program": "our DFT code", "energy_above_hull_meV_per_atom": 0, "magnetic_order": "none"}, "notes_on_the_results": {"notes": ["Aligned by the mean electrostatic potential, HSE06's valence-band top lies 0.28 eV below r²SCAN+rVV10's, and its conduction-band bottom 0.18 eV above r²SCAN+rVV10's, whose gap is 1.02 eV with the supercell's settings. Unless it is said below, a deep level stays put while those edges move, so its depth changes by that edge's shift.", "With r²SCAN+rVV10, VASP also relaxed the states that are stable or nearly so in a larger supercell, of 114 atoms whose images lie 13.8 Å apart, and corrected them likewise. That changed their energies by +0.16 eV at 0. The results include those changes, while the structures and any other state's energy are the first cell's. Counting from the valence-band top, the first cell alone gave no level in the gap. A still larger cell might move the formation energy by up to as much again, either way.", "The defect is neutral at every Fermi level, with no level in the gap.", "At a charge of 0, it has 6 S at 2.67 Å.", "The supercell's shape and volume were held, and the strain around this Ar reaches its images, so the formation energies may be too high or too low.", "The functionals r²SCAN+rVV10, HSE06 and DD-RSH-CAM agree that this defect stays neutral, with no donor or acceptor level. These results aren't independent: each hybrid starts from r²SCAN+rVV10's structures and spins and tries no other charge, and r²SCAN+rVV10 takes HSE06's band edges.", "Across a series of dopants between the atoms in this crystal, r²SCAN+rVV10 and HSE06 mostly agree on the trend of the levels that both give as values. Among 18 dopants, 64 pairs of those levels have the same charges and lie at least 5% of the gap apart in some functional, and both put 55 of these pairs in the same order. That leaves out any level that one of them doesn't settle, on which they may agree less. On whether a dopant can turn positive, negative, both or neither anywhere in the gap, they agree for 22 of the 23 whose stable charges both give. DD-RSH-CAM has too few of those levels to be compared.", "The remaining notes are on the crystal's structure and ground state.", "At its size, the gap in r²SCAN+rVV10 is typically 20 to 40% too narrow, by our tests, and can be under half the real one."]}, "run_times": {"this_property": ["Our DFT code, r²SCAN single point, 2 runs (6 atoms): 4 s (98 k-points) and 9 s (432 k-points) on 4 vCPUs (Intel Xeon).", "Our DFT code, r²SCAN single point with band energies, 4 runs (6 atoms): from 7 s (98 k-points, bands at 8 k-points) to 11 s (98 k-points, bands at 79 k-points) on 4 vCPUs (Intel Xeon), summing to 34 s.", "Our DFT code, HSE06 single point with band energies (6 atoms, 243 k-points, bands at 4 k-points): 47 s on 16 vCPUs (Intel Xeon).", "Our DFT code, r²SCAN DFPT Γ-point phonons, permittivity and Born charges with their ground state (6 atoms, 243 k-points, further k-points of its own for the field's response): 12 s on 16 vCPUs (Intel Xeon).", "pydefect, finite-size charge corrections, 8 runs: 2 to 3 s each on 4 vCPUs, summing to 19 s.", "Its runs, timed or not, include those on the perfect crystal, and any on an element, but not those behind its hull of competing phases."]}}